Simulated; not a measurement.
{"formula": "CsYMgCl6", "space_group": "P312", "property": "refractive index and optical absorption", "method": {"name": "r²SCAN+rVV10 by independent particles, moved to HSE06's gap, without excitons, local fields, phonons or spin–orbit coupling", "program": "dft", "known_error": "In our tests on 54 crystals with direct gaps over 1.2 eV, it missed the refractive index measured below the gap by 3% on average, while Abbe numbers were about a quarter too high, and absorption near the edge was often only half the measured."}, "notes": ["The onsets rest on HSE06's gap, which is too narrow in such halides, and leave out excitons, which lower a real edge and so take back part of that error. In our tests on five, that gap lay from 1.5 eV under the measured edge of absorption to 0.3 above it.", "The remaining notes are on the crystal's structure and ground state.", "The gap of a halide in r²SCAN+rVV10 is typically 25 to 35% too narrow, by our tests."], "values": {"refractive_index_at_long_wavelengths": 1.61, "electronic_permittivity": 2.61, "refractive_index_at_589_nm": 1.63, "refractive_index_at_589_nm_by_polarisation": {"across c": 1.64, "along c": 1.63}, "birefringence_at_long_wavelengths": 0.006, "birefringence_at_589_nm": 0.007, "abbe_number": 45, "onset_of_direct_absorption_at_1_per_μm_eV": 6.74, "onset_above_band_gap_eV": 0.05, "onset_of_direct_absorption_at_10_per_μm_eV": 6.82, "direct_absorption_at_589_nm_per_μm": 0, "efficiency_of_an_ideal_solar_cell_0.5_μm_thick_by_direct_absorption_percent": 0.0}, "structure": {"cell": {"a": 6.69, "c": 7.658}, "sites": [["Cs", "1a", 0, 0, 0], ["Y", "1d", "1/3", "2/3", 0.5], ["Mg", "1f", "2/3", "1/3", 0.5], ["Cl", "6l", 0.3797, 0.0145, 0.3079]], "relaxed_in": "r²SCAN+rVV10", "starting_structure": "a calculated one from the Alexandria database"}, "ground_state": {"method": "r²SCAN+rVV10", "program": "dft", "energy_above_hull_meV_per_atom": 40, "magnetic_order": "none"}, "notes_on_the_results": {"notes": ["Every transition is moved up by 0.88 eV, which makes the least direct gap 6.72 eV, as in HSE06. The band gap in HSE06 is 6.69 eV, and without phonons nothing is absorbed between the two.", "The transition across r²SCAN+rVV10's least direct gap, at Γ, is weak: its Kane energy 2|p|²/m is 0.79 eV, as a mean over polarisations (1.2 across c and 0.00 along c). That is summed over the 2 transitions within about 0.03 eV of the lowest. The first transition at that point whose mean Kane energy is 1 eV or more lies 0.14 eV higher.", "The polarisations' onsets lie close together: their spread, from where one reaches 1 per μm to where all do, is 0.07 eV.", "Up to 14 eV, the mean ε₂, smoothed by 0.1 eV, has peaks of 3.3 at 7.2 eV, 3.4 at 9.6 eV and 2.8 at 12.9 eV."]}, "run_times": {"this_property": ["HSE06 single point with band energies (9 atoms, 3×3×3 k-mesh, bands at 5 k-points): 19 s on 16 vCPUs (Intel Xeon).", "r²SCAN+rVV10 single point with independent-particle optics (9 atoms, 81 k-points, 97 bands, k·p interpolation between the k-points): 29 s on 4 vCPUs (AMD EPYC).", "r²SCAN+rVV10 single point with independent-particle optics (9 atoms, 81 k-points, 1 k-point for the optics, 37 empty bands): 20 s on 4 vCPUs (AMD EPYC).", "Together these used 8.3 vCPU-minutes."]}}